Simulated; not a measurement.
{"formula": "CaH2P2O7", "space_group": "C2/c", "property": "band gap", "method": {"name": "HSE06, without phonons or spin–orbit coupling, but for the values that name the coupling", "program": "dft"}, "notes": ["Coordinates of k are in the reciprocal axes of the conventional cell."], "values": {"band_gap_eV": 7.7, "gap_type": "indirect, but nearly direct", "valence_top_at": "zone-boundary point k = (0.5, 0.5, 0)", "conduction_bottom_at": "Γ", "least_direct_gap_eV": 7.72, "least_direct_gap_at": "Γ", "band_gap_with_spin_orbit_eV": 7.7}, "structure": {"cell": {"a": 7.355, "b": 8.094, "c": 9.81, "beta": 100.97}, "sites": [["Ca", "4a", 0, 0, 0], ["H", "8f", 0.2138, 0.293, 0.1509], ["P", "8f", 0.1643, 0.3849, 0.6907], ["O", "4e", 0, 0.5252, 0.25], ["O", "8f", 0.0918, 0.24, 0.6049], ["O", "8f", 0.1949, 0.1728, 0.174], ["O", "8f", 0.2433, 0.0206, 0.8755]], "relaxed_in": "r²SCAN", "starting_structure": "a calculated one from the Materials Project"}, "ground_state": {"method": "r²SCAN", "program": "dft", "energy_above_hull_meV_per_atom": 0, "band_gap_eV": 6.53, "magnetic_order": "none"}, "notes_on_the_results": {"notes": ["Spin–orbit coupling doesn't change the gap in r²SCAN on this structure, and so is taken not to change HSE06's."], "on_the_method": {"known_error": "In our tests on 19 crystals other than halides to which it gave over 6 eV, HSE06 missed the measured gap, mostly an edge of absorption, by 0.65 eV on average, and was usually too narrow."}}, "run_times": {"this_property": ["HSE06 single point with band energies (24 atoms, 18 k-points, bands at 4 k-points): 14 s on 16 vCPUs (AMD EPYC).", "r²SCAN+SOC single point with band energies (24 atoms, 30 k-points, with a search for the band edges over many further k-points): 14 s on 16 vCPUs (AMD EPYC).", "Together these used 7.5 vCPU-minutes.", "Of these, the runs added for a study of the band edges with spin–orbit coupling (methods run: r²SCAN+SOC) used 3.7 vCPU-minutes.", "A calculation may also rest on runs that weren't added for it."]}}